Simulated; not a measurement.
{"material": "amorphous Ge₁₄P₉Te₅₀S₂₇", "family": "selector and phase-change alloys", "design": {"base": "Te", "second": "Ge", "second_percent": 14, "third": "S", "third_percent": 27, "fourth": "P", "fourth_percent": 9}, "nominal_atomic_percent": {"Ge": 14.0, "P": 9.0, "S": 27.0, "Te": 50.0}, "method": "A learned potential (a NEP) cooled 6 melts of about 100 atoms (starting temperature 1200 K) at 0.7 K/ps, under 0.3 GPa, and another, PET-MAD, annealed them. r²SCAN+rVV10 then relaxed each glass's atoms and volume at 0 K. The melts were cooled under a load, which was chosen to bring six trial glasses near their measured densities. So fast a quench leaves more disorder than a real glass has, and the composition may really crystallise or unmix. The cells were relaxed in r²SCAN+rVV10 at one k-point, without spin, first by VASP and then more tightly by our DFT code, which moved a cell's atoms by up to 1.44 Å. The density, the neighbours, the spectrum and HSE06's levels are our DFT code's, of the cells as it left them. The moduli, the formation energy and any dielectric constant are VASP's, of the cells as VASP had left them. A cell counts as relaxed if no force is over 0.15 eV/Å. A learned potential proposes how the ions follow a strain or a field, and directions in which it slides are pinned. That can leave one cell's modulus a fifth too high. The moduli are Voigt's averages, an upper bound. Neighbours are counted within 0.4 Å of the sum of their covalent radii but not across four-membered rings, and their means are over the atoms. The mean bond length averages each kind of bond's median. The formation energy is from the elements' crystals and molecules, whose runs had their own cutoff and k-meshes, with no correction. The electrons' responses are plain r²SCAN's. The spectrum is our DFT code's, of independent electrons on a 2×2×2 mesh, with the empty bands raised by HSE06's shift. Tauc's line is fitted where α is 100,000 to 400,000 per cm. The index is at 1550 nm, from that spectrum alone. The index leaves out the defects' absorption, below the Tauc gap or under 0.25 eV in r²SCAN. From that cut up to the foot of the range of Tauc's fit, or to 0.2 eV above the cut if that is higher, ε₂ is capped by a curve of Tauc's form, (1 − cut/E)², which is scaled to meet the spectrum there, so that ε₂ falls to zero with no step. That shape is a choice. The index's standard error holds the cut and the cap still. A nearly gapless cell's index can be a fifth from the others'. The gap between a cell's HSE06 levels is left out where its gap at Γ in r²SCAN+rVV10 is under 0.25 eV, as such a cell may have a lower state with spin. In plain r²SCAN the mean gap of the cells whose HSE06 gaps are given is 0.59 eV at Γ, but 0.46 eV on the spectrum's mesh, so a gap at Γ can overstate a cell's band gap.", "check_against_measurements": {"summary": "Against measurements on chalcogenide films and glasses, this method's mean error, and its root-mean-square error in a change, were: density 3% low and 4% (32 cases, and 1 with no value); Young's modulus 14% low and 20% (32 cases); index 7% high and 11% (18 cases); dielectric constant κ 4% high and 24% (8 cases, and 2 with no value); Tauc gap 22% low and 29% (27 cases). Over amorphous materials of all sorts, they were 1% high and 2% for 50 bond lengths, and 1% high and 13% for 53 coordination numbers. Between like materials the Tauc gap did no better than predicting no change. There were too few cases to judge dielectric constant κ. No formation energy or thermal conductivity was compared. The check didn't have the cap on the spectrum, or our DFT code's relaxation, spectra and levels, so the errors with those are untested.", "properties": {"density": {"bar": "met", "least_change_taken_as_resolved": "10%"}, "Young's modulus": {"bar": "missed, with an error in a change of 20%, against a bar of 13% and 44% for predicting no change", "least_change_taken_as_resolved": "22%"}, "refractive index": {"bar": "missed, with an error in a change of 11%, against a bar of 3.5% and 22% for predicting no change", "least_change_taken_as_resolved": "13%"}, "mean bond length": {"bar": "missed, with an error in a change of 2.7% among films, against a bar of 2% and 22% for predicting no change", "least_change_taken_as_resolved": "4%"}, "mean coordination number": {"bar": "missed, with an error in a change of 13% (15% among films), against a bar of 10% and 69% for predicting no change", "least_change_taken_as_resolved": "17%"}}, "failed": {"Tauc gap, between like materials": "an error in a change of 29%, against a bar of 9% and 24% for predicting no change"}}, "density_g_per_cm3": {"mean": 4.457, "standard_error": 0.034, "cells": 6}, "youngs_modulus_gpa": null, "refractive_index": {"mean": 3.359, "standard_error": 0.042, "cells": 6}, "static_dielectric_constant": {"mean": 17.744, "standard_error": 1.219, "cells": 3}, "tauc_gap_ev": {"mean": 0.881, "standard_error": 0.047, "cells": 6}, "mean_coordination": {"mean": 2.44, "standard_error": 0.015, "cells": 6}, "mean_bond_length_angstrom": {"mean": 2.488, "standard_error": 0.005, "cells": 6}, "formation_energy_ev_per_atom": {"mean": -0.023, "standard_error": 0.005, "cells": 6}, "reuss_lower_bound_on_youngs_modulus_gpa": null, "neighbours": {"Ge": {"Ge": {"number": 0.071, "median_distance_angstrom": 2.442}, "P": {"number": 0.06, "median_distance_angstrom": 2.407}, "S": {"number": 2.512, "median_distance_angstrom": 2.249}, "Te": {"number": 1.298, "median_distance_angstrom": 2.609}}, "P": {"Ge": {"number": 0.093, "median_distance_angstrom": 2.407}, "P": {"number": 0.63, "median_distance_angstrom": 2.253}, "S": {"number": 1.704, "median_distance_angstrom": 2.123}, "Te": {"number": 0.778, "median_distance_angstrom": 2.548}}, "S": {"Ge": {"number": 1.302, "median_distance_angstrom": 2.249}, "P": {"number": 0.568, "median_distance_angstrom": 2.123}, "Te": {"number": 0.086, "median_distance_angstrom": 2.456}}, "Te": {"Ge": {"number": 0.363, "median_distance_angstrom": 2.609}, "P": {"number": 0.14, "median_distance_angstrom": 2.548}, "S": {"number": 0.047, "median_distance_angstrom": 2.456}, "Te": {"number": 1.593, "median_distance_angstrom": 2.795}}}, "spectrum": {"note": "Near and below the gap it includes the defect states that so fast a quench leaves. There one cell's transition can dominate, and so coarse a mesh can exaggerate it. Points that those lowest transitions dominate are left out.", "photon_energy_ev": [0.9, 1.4, 1.9, 2.4, 2.9, 3.4, 3.9], "epsilon_2": [1.059, 3.155, 7.981, 9.874, 10.443, 10.006, 8.601]}, "each_cells_hse06_gap_between_levels_at_gamma_ev": [0.811, null, 1.131, 1.111, 0.429, 0.967], "hse06_shift_of_the_spectrum_ev": 0.383, "each_cells_refractive_index": [3.369, 3.193, 3.441, 3.27, 3.45, 3.421], "notes_on_the_results": {"why_null": "Values of youngs_modulus_gpa and reuss_lower_bound_on_youngs_modulus_gpa that aren't known to be sound are left out.", "remarks": ["Cell 2 gave no response to a field. As VASP had left it, its gap in r²SCAN is under 0.25 eV, which is too narrow for a finite field.", "HSE06's highest filled and lowest empty levels at Γ may be a defect's.", "HSE06's shift is how much further apart it puts the six levels on each side of the gap, on average, than r²SCAN does.", "Tauc's line is fitted to the cells' mean r²SCAN spectrum of independent electrons, raised by HSE06's shift, where α is 100,000 to 400,000 cm⁻¹.", "The cells that have a spectrum have a mean density of 4.457 g/cm³.", "The index depends on the place and the shape of its cut. With a linear ramp from 0.2 eV below the cut to 0.2 eV above it, in place of the cap, it would be 3.397."]}, "run_times": ["melt and quench on a learned NEP in LAMMPS, and an anneal on PET-MAD-S 1.6, 6 runs (98 to 102 atoms): 640 to 692 s each on 4 vCPUs (Intel Xeon).", "r²SCAN+rVV10 relaxation in our DFT code, 6 runs (98 to 102 atoms): 96 to 191 s each on 8 vCPUs (AMD EPYC, Intel Xeon).", "r²SCAN optical spectrum and HSE06 levels in our DFT code, 6 runs (98 to 102 atoms): 91 to 181 s each on 16 vCPUs (AMD EPYC, Intel Xeon)."]}